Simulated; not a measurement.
{"series": "Core levels after a step on α-cristobalite SiO₂(101) with 4.9 single silanols per nm²: first Mn(EtCp)₂ binds at O–H and loses EtCp as EtCpH; and in this step HY replaces the grafted group's EtCp with Y, releasing EtCpH", "what_changes": "the molecule HY", "about": "These values are gathered from the members' own records, and the series may have further members that aren't given here. A pair of members is compared in the methods that have both. The methods disagree on it if two put it in opposite orders, each by more than any stated margin, and it's otherwise too close to tell if one is within that margin. Signs are counted likewise. A percentage is null where the mean size is within the margin. Agreement between methods doesn't show that they're right.", "quantities": [{"quantity": "Mn 2p3/2 binding energy from the clean face's vacuum level, in eV", "methods_and_checks": ["Plane-wave PAW DFT in VASP 6.6.1, as the difference of total energies with and without a core hole, corrected on a surface for the hole's periodic images. Each functional takes the same structure, which r²SCAN+rVV10 in our DFT code relaxed, mostly from a learned potential's proposal. Each element's binding energies are tied to one measured line, so the functionals' agreement on their size shows little, and it's their changes between members that test them. The runs have a frozen core, and on our test molecules r²SCAN's 2p shifts of Al, Si, P and S were on average 6 to 7% larger than all-electron PySCF's, by up to 0.6 eV, and some metals' were off by as large a share or more. A small shift whose initial- and final-state parts nearly cancel can be off by a larger one. A member with unlike atoms of an element gives the sort that its note names. Unless the quantity names an element, that atom can be of another element from one member to the next, as the one that binds comes first. Outside metals each face has its own zero, its vacuum level, so a change of binding energy between faces includes that of their potentials, and spectra wouldn't show it as it stands. Members can differ in their site and coverage, and their own records have the known errors."], "members": [{"member": "HCOOH", "note": "2p3/2 of Mn in CHMnO2, bonded to O, and to 3 O of the surface; its own record has a doubt; its sort is unchecked against measurements. Its energy was slow to settle, probably as electrons drifted into a level that the hole pulls down, so every functional's value may include some or all of that transfer.", "r²SCAN": 647.32, "HSE06": 647.82, "PBEsol": 647.04}, {"member": "H₂O", "note": "2p3/2 of Mn in HMnO, bonded to O, and to 2 O of the surface; its own record has a doubt; its sort is unchecked against measurements. Its energy was slow to settle, probably as electrons drifted into a level that the hole pulls down, so every functional's value may include some or all of that transfer.", "r²SCAN": 647.93, "HSE06": 648.33, "PBEsol": 647.61}, {"member": "H₂S", "note": "2p3/2 of Mn in HMnS, bonded to S, and to 2 O of the surface; its own record has a doubt; its sort is unchecked against measurements. Its energy was slow to settle, probably as electrons drifted into a level that the hole pulls down, so every functional's value may include some or all of that transfer.", "r²SCAN": 646.92, "HSE06": 647.26, "PBEsol": 646.64}], "agreement": {"margin": 0.1, "all methods": {"on_each_member's_sign": {"agree": 3, "disagree": 0}, "on_each_pair's_order": {"agree": 3, "disagree": 0}}, "HSE06 against r²SCAN": {"on_each_member's_sign": {"agree": 3, "disagree": 0}, "on_each_pair's_order": {"agree": 3, "disagree": 0}, "mean_difference": 0.413, "mean_absolute_difference_as_percent_of_the_mean_size": 0.1, "mean_absolute_difference_in_changes_between_members_as_percent_of_their_mean_size": 15.8}, "PBEsol against r²SCAN": {"on_each_member's_sign": {"agree": 3, "disagree": 0}, "on_each_pair's_order": {"agree": 3, "disagree": 0}, "mean_difference": -0.293, "mean_absolute_difference_as_percent_of_the_mean_size": 0.0, "mean_absolute_difference_in_changes_between_members_as_percent_of_their_mean_size": 4.0}}}, {"quantity": "O 1s binding energy from the clean face's vacuum level, in eV", "methods_and_checks": ["Plane-wave PAW DFT in VASP 6.6.1, as the difference of total energies with and without a core hole, corrected on a surface for the hole's periodic images. Each functional takes the same structure, which r²SCAN+rVV10 in our DFT code relaxed, mostly from a learned potential's proposal. Each element's binding energies are tied to one measured line, so the functionals' agreement on their size shows little, and it's their changes between members that test them. The runs have a frozen core, and on our test molecules r²SCAN's 2p shifts of Al, Si, P and S were on average 6 to 7% larger than all-electron PySCF's, by up to 0.6 eV, and some metals' were off by as large a share or more. A small shift whose initial- and final-state parts nearly cancel can be off by a larger one. A member with unlike atoms of an element gives the sort that its note names. Unless the quantity names an element, that atom can be of another element from one member to the next, as the one that binds comes first. Outside metals each face has its own zero, its vacuum level, so a change of binding energy between faces includes that of their potentials, and spectra wouldn't show it as it stands. Members can differ in their site and coverage, and their own records have the known errors."], "members": [{"member": "HCOOH", "note": "1s of O in CHMnO2, bonded to C and Mn; its own record has a doubt; its sort is unchecked against measurements", "r²SCAN": 538.03, "HSE06": 538.01, "PBEsol": 538.08}, {"member": "H₂O", "note": "1s of O in HMnO, bonded to H and Mn; its sort is unchecked against measurements", "r²SCAN": 537.58, "HSE06": 537.54, "PBEsol": 537.68}], "agreement": {"margin": 0.1, "all methods": {"on_each_member's_sign": {"agree": 2, "disagree": 0}, "on_each_pair's_order": {"agree": 1, "disagree": 0}}, "HSE06 against r²SCAN": {"on_each_member's_sign": {"agree": 2, "disagree": 0}, "on_each_pair's_order": {"agree": 1, "disagree": 0}, "mean_difference": -0.03, "mean_absolute_difference_as_percent_of_the_mean_size": 0.0, "mean_absolute_difference_in_changes_between_members_as_percent_of_their_mean_size": 4.4}, "PBEsol against r²SCAN": {"on_each_member's_sign": {"agree": 2, "disagree": 0}, "on_each_pair's_order": {"agree": 1, "disagree": 0}, "mean_difference": 0.075, "mean_absolute_difference_as_percent_of_the_mean_size": 0.0, "mean_absolute_difference_in_changes_between_members_as_percent_of_their_mean_size": 11.1}}}, {"quantity": "shift from the substrate's own line, of a surface atom that the species has changed, in eV", "methods_and_checks": ["Plane-wave PAW DFT in VASP 6.6.1, as the difference of total energies with and without a core hole, corrected on a surface for the hole's periodic images. Each functional takes the same structure, which r²SCAN+rVV10 in our DFT code relaxed, mostly from a learned potential's proposal. Each element's binding energies are tied to one measured line, so the functionals' agreement on their size shows little, and it's their changes between members that test them. The runs have a frozen core, and on our test molecules r²SCAN's 2p shifts of Al, Si, P and S were on average 6 to 7% larger than all-electron PySCF's, by up to 0.6 eV, and some metals' were off by as large a share or more. A small shift whose initial- and final-state parts nearly cancel can be off by a larger one. A member with unlike atoms of an element gives the sort that its note names. Unless the quantity names an element, that atom can be of another element from one member to the next, as the one that binds comes first. Outside metals each face has its own zero, its vacuum level, so a change of binding energy between faces includes that of their potentials, and spectra wouldn't show it as it stands. Members can differ in their site and coverage, and their own records have the known errors."], "members": [{"member": "HCOOH", "note": "1s of surface O bonded to Si, and to Mn of the species; its own record has a doubt; its sort is unchecked against measurements", "r²SCAN": -1.9, "HSE06": -1.93, "PBEsol": -1.74}, {"member": "H₂O", "note": "1s of surface O bonded to Si, and to Mn of the species; its sort is unchecked against measurements", "r²SCAN": -1.43, "HSE06": -1.45, "PBEsol": -1.28}, {"member": "H₂S", "note": "1s of surface O bonded to Si, and to Mn of the species; its sort is unchecked against measurements", "r²SCAN": -2.01, "HSE06": -2.02, "PBEsol": -1.88}], "agreement": {"margin": 0.1, "all methods": {"on_each_member's_sign": {"agree": 3, "disagree": 0}, "on_each_pair's_order": {"agree": 2, "disagree": 0, "too_close_to_tell": 1}}, "HSE06 against r²SCAN": {"on_each_member's_sign": {"agree": 3, "disagree": 0}, "on_each_pair's_order": {"agree": 2, "disagree": 0, "too_close_to_tell": 1}, "mean_difference": -0.02, "mean_absolute_difference_as_percent_of_the_mean_size": 1.1, "mean_absolute_difference_in_changes_between_members_as_percent_of_their_mean_size": 3.4}, "PBEsol against r²SCAN": {"on_each_member's_sign": {"agree": 3, "disagree": 0}, "on_each_pair's_order": {"agree": 3, "disagree": 0}, "mean_difference": 0.147, "mean_absolute_difference_as_percent_of_the_mean_size": 8.2, "mean_absolute_difference_in_changes_between_members_as_percent_of_their_mean_size": 5.2}}}]}